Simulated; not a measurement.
{"step": "cyclo[CCH(O)CH2CH2CHCHCH2CH2]* → cyclo[CCH(O)CH2CH2CCHCH2CH2]* + H*", "face": "Rh(100)", "about": "Part of a network of reactions for the thermal atomic layer deposition of Rh on itself. The slab was cut from the crystal at rev-vdW-DF2's lattice (a = 3.811 Å), and is 7.6 Å thick, with its lowest 60% of atoms held. In rev-vdW-DF2 its surface energy is 14% above that of the lowest face that was tried, (111). In rev-vdW-DF2's tests of this slab with Cl, CO and an adatom, a finer k-mesh than the energies' moved an energy of adsorption by up to 0.01 eV (0.6%), a wider cell (where the site was the same) by 0.007 eV (0.4%), and more held layers by 0.02 eV (1.1%), where the percentages are of those energies' mean size.", "method": "Plane-wave PAW DFT in our DFT code. rev-vdW-DF2 made the structures and vibrations, from starts that learned potentials proposed, and r²SCAN+rVV10, optB88-vdW and RPBE are single points on those structures. optB88-vdW is close kin to rev-vdW-DF2, so their agreement shows little, and RPBE has no dispersion, so it binds large fragments too weakly. A star marks what is adsorbed. Each fragment is alone in its cell on a clean face, where a film that grows is crowded and rough. Energies are electronic, with no zero-point energy unless they say so. The slab is Rh80, with its lowest 48 atoms held, in a cell of 1.16 nm² by 25 Å, with a dipole correction. Its k-mesh is 2×2 shifted for structures and 3×3 for energies, which are extrapolated from a Gaussian smearing of 0.2 eV. Each energy had a search for lower electronic states. rev-vdW-DF2's also tested for a magnet, and the other methods have spin only where it found one. Wavenumbers are with the slab held still, so by the reduced mass the stretch of a bond to one of its atoms is too low, by up to about half where that atom is much the lighter. Reactants and products are each at their lowest found, and apart, from runs that aren't among those timed here. Atoms count as bonded within 1.22 times the sum of their covalent radii plus 0.1 Å, and hollows of different stacking aren't told apart.", "search": "The learned potential PET-MAD began 18 scans and 40 guesses with the bonds half made, and refined the lowest, which it also tried at 24 other places. Another learned potential climbed from 32 copies of the lowest tops. DFT tried 2 of the lowest paths, and a lower one may exist. Moves between sites and conformers are taken to be faster than the step. One calculator jumped between all these structures, which is the likely cause of any warning on its trajectory's energy.", "known_errors": ["Against 15 barriers of small molecules on Ru, Rh, Ir and NiAl, derived from measurements (three are those of functionals that match molecular beams, one of them RPBE), the mean absolute error was 0.41 eV (46% of the mean size) in rev-vdW-DF2, 0.50 (55%) in r²SCAN+rVV10, 0.35 (39%) in optB88-vdW and 0.16 (18%) in RPBE. On average rev-vdW-DF2 put the 7 from the gas 0.56 eV (77%) too low, the 5 splittings on the surface 0.29 eV (31%) too low and the 3 recombinations 0.28 eV (22%) too high. In rev-vdW-DF2, 29 differences between them of over 0.2 eV (0.87 on average) were 58% off, and 86% had the right sign. So rev-vdW-DF2 missed our pass mark (0.2 eV and 25%, with differences under 50% off and 85% right in sign). RPBE met it. Trends between faces are barely tested. No measured case had a halogen, a precursor or a large ligand, or was on Mo or a silicide.", "A random 162 steps were searched again on PET-MAD alone, about three times as hard and from another seed. In rev-vdW-DF2 its top was over 0.1 eV lower (about 14% of a typical barrier) in 24, and that much higher in 11. Only 10 of the lower ones were converged saddles that lead to the products, and those were at most 0.5 eV lower.", "As a test of the program alone, VASP made r²SCAN+rVV10 single points on the same structures for 1099 steps of smaller fragments without spin. Its barriers differed from our DFT code's by a mean 0.004 eV (0.6% of their mean size), and by at most 0.03."], "outcome": "The top is a saddle that was converged on DFT's forces, with a negative curvature along its mode. DFT relaxations from its two sides gave the structures before and after it. Those could stop at 0.05 eV/Å, so either may be a shelf and no true minimum.", "top_above_the_reactants_eV": {"rev-vdW-DF2": 0.26, "r²SCAN+rVV10": 0.24, "optB88-vdW": 0.35, "RPBE": 0.4, "range": "0.16 eV, 51% of their mean size (0.11 eV without RPBE)"}, "reaction_energy_eV": {"rev-vdW-DF2": -0.31, "r²SCAN+rVV10": -0.35, "optB88-vdW": -0.24, "RPBE": -0.13, "range": "0.22 eV, 85% of their mean size (0.11 eV without RPBE)", "signs": "agree"}, "rates": {"about": "By transition-state theory, at kT/h over the highest in free energy of the top and the two sides, with no tunnelling, diffusion or count of equivalent paths. Where two fragments meet, a constant is per site, and is to be multiplied by both coverages. The adsorbate's atoms vibrate harmonically on a rigid slab, with imaginary modes and those under 50 cm⁻¹ raised to that, which understates the entropy of what is loosely bound.", "°C": [200, 300, 400], "forward": {"rev-vdW-DF2_zero_point_change_to_the_top_eV": -0.15, "rev-vdW-DF2_prefactor_over_the_top_at_300_°C_per_s": "6.4e+12", "log10_rate_constant_per_s": {"rev-vdW-DF2": [11.6, 11.9, 12.1], "r²SCAN+rVV10": [11.8, 12.1, 12.2], "optB88-vdW": [10.7, 11.1, 11.4], "RPBE": [10.1, 10.6, 11.0], "range": [1.7, 1.5, 1.2], "range_without_RPBE": [1.1, 1.0, 0.8]}}, "backward": {"rev-vdW-DF2_zero_point_change_to_the_top_eV": 0.02, "rev-vdW-DF2_prefactor_over_the_top_at_300_°C_per_s": "8.5e+12", "log10_rate_constant_per_s": {"rev-vdW-DF2": [6.6, 7.8, 8.5], "r²SCAN+rVV10": [6.4, 7.6, 8.4], "optB88-vdW": [6.5, 7.6, 8.4], "RPBE": [7.1, 8.1, 8.9], "range": [0.7, 0.5, 0.5], "range_without_RPBE": [0.2, 0.2, 0.1]}}}, "in_rev-vdW-DF2": {"apart": {"cyclo[CCH(O)CH2CH2CHCHCH2CH2]*": "O to 2 Rh; C to 2 Rh (×2); C to 1 Rh; H to 1 Rh", "H*": "H to 2 Rh", "cyclo[CCH(O)CH2CH2CCHCH2CH2]*": "O to 2 Rh; C to 2 Rh (×2); C to 1 Rh"}, "along_the_path": {"before": {"eV_against_the_top_on_the_structures_mesh": -0.26, "parting_C13–H14_Å": 1.15, "bonded": "O to 2 Rh; C to 2 Rh (×2); C to 1 Rh; H to 1 Rh"}, "top": {"eV_against_the_top_on_the_structures_mesh": 0.0, "parting_C13–H14_Å": 1.57, "bonded": "O to 2 Rh; C to 2 Rh (×3); H to 1 Rh"}, "after": {"eV_against_the_top_on_the_structures_mesh": -0.58, "parting_C13–H14_Å": 2.75, "bonded": "O to 2 Rh; C to 2 Rh (×3); H to 2 Rh"}}, "at_the_top": {"bonds_to_the_slab_Å": {"O1–Rh(s)": [2.06, 2.08], "C4–Rh(s)": [2.02, 2.08], "C11–Rh(s)": [2.24, 2.47], "C13–Rh(s)": [2.08, 2.12], "H14–Rh(s)": [1.62]}, "own_bonds_Å": {"O1–C2": 1.43, "C2–C4": 1.51, "C4–C5": 1.53, "C5–C8": 1.54, "C8–C11": 1.52, "C11–C13": 1.45, "C13–C15": 1.52, "C2–C18": 1.55, "C15–C18": 1.55}, "bader_charge_e": -0.74, "bader_charges_e": {"O1": -0.95, "C2": 0.5, "C4": -0.2, "C5": 0.02, "C8": 0.05, "C11": -0.14, "C13": -0.18, "C15": 0.04, "C18": 0.03}, "work_function_eV": {"clean": 5.37, "with_it": 4.31}, "d_band_centre_of_the_bonded_atoms_when_clean_eV": -1.69, "largest_move_of_a_slab_atom_Å": 0.27, "wavenumbers_cm-1": "773i 99 140 172 207 220 252 270 286 316 347 383 453 473 474 492 521 594 652 690 763 768 799 840 857 895 914 944 988 1004 1027 1060 1065 1142 1158 1168 1176 1209 1229 1244 1270 1284 1295 1308 1319 1387 1392 1412 1441 1859 2578 2727 2832 2839 2895 2917 2929 2952 2981 2995", "structure_Å": "O1 0.00 0.00 1.58; C2 -0.04 -1.14 2.43; H3 -0.92 -0.99 3.09; C4 -0.23 -2.44 1.69; C5 -0.39 -3.63 2.63; H6 -0.98 -3.35 3.52; H7 -0.98 -4.43 2.12; C8 0.97 -4.24 3.01; H9 0.87 -5.33 3.15; H10 1.34 -3.84 3.97; C11 2.00 -3.97 1.93; H12 2.67 -4.86 1.71; C13 2.67 -2.70 1.77; H14 4.21 -3.00 1.73; C15 2.58 -1.55 2.77; H16 3.26 -1.77 3.62; H17 3.02 -0.66 2.27; C18 1.20 -1.17 3.36; H19 1.30 -0.16 3.79; H20 0.95 -1.83 4.20; Rh(s) -1.43 0.07 0.06; Rh(s) 1.38 0.06 0.05; Rh(s) -1.38 -2.62 0.04; Rh(s) 1.26 -2.69 0.25; Rh(s) 1.33 -5.38 0.01; Rh(s) 4.04 -2.63 0.16"}}, "run_times": ["a search for a fragment's poses with the learned potential PET-MAD (100 atoms): 925 s on 16 vCPUs (AMD EPYC).", "a search for a step's saddles with the learned potential PET-MAD (100 atoms): 1,472 s on 16 vCPUs (Intel Xeon).", "rev-vdW-DF2 search for a saddle and its ends in our DFT code, with the learned potential PET-MAD choosing the steps (100 atoms): 1,463 s on 16 vCPUs (Intel Xeon).", "rev-vdW-DF2 relaxation of a slab in our DFT code (80 atoms): 67 s on 16 vCPUs (Intel Xeon).", "rev-vdW-DF2 single point on a slab in our DFT code, with a search for lower electronic states, 3 runs (80 to 100 atoms): 36 to 1,248 s each on 16 vCPUs (AMD EPYC, Intel Xeon).", "r²SCAN+rVV10 single point on a slab in our DFT code, with a search for lower electronic states, 2 runs (80 to 100 atoms): 157 to 197 s each on 16 vCPUs (AMD EPYC).", "optB88-vdW single point on a slab in our DFT code, with a search for lower electronic states, 2 runs (80 to 100 atoms): 120 to 129 s each on 16 vCPUs (Intel Xeon).", "RPBE single point on a slab in our DFT code, with a search for lower electronic states, 2 runs (80 to 100 atoms): 70 to 153 s each on 16 vCPUs (AMD EPYC, Intel Xeon).", "searches for saddles and their ends with a learned potential, and not DFT (100 atoms): 14 s on one shared H100.", "rev-vdW-DF2 force constants of an adsorbate by finite differences in our DFT code, 4 runs (100 atoms): 724 to 1,133 s each on 16 vCPUs (AMD EPYC, Intel Xeon)."]}